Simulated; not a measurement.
{"formula": "BaAg2F8", "space_group": "I-4", "property": "band gap under pressure", "method": {"name": "r²SCAN, from cells of slightly less and more volume with the shape and atoms relaxed, at 0 K", "program": "dft", "known_error": "In our tests of r²SCAN on nine mostly stiff crystals without moments, the gap's dE/d ln V was on average 1.0 eV from the measured one and its dE/dP 7 meV per GPa, though a soft crystal's error per GPa can be many times that."}, "notes": ["The remaining notes are on the crystal's structure and ground state.", "In our tests on oxides and fluorides of Cu or Ag that is beyond divalent, the gap in r²SCAN was typically 45 to 65% narrower than HSE06's, which may itself be too wide."], "caution": "Some of these results are doubtful; see the notes after them.", "structure": {"cell": {"a": 9.769, "c": 7.175}, "sites": [["Ag", "8g", 0.1607, 0.2166, 0.6182], ["Ba", "2a", 0, 0, 0], ["Ba", "2c", 0, 0.5, 0.25], ["F", "8g", 0.0213, 0.827, 0.7011], ["F", "8g", 0.041, 0.7822, 0.2878], ["F", "8g", 0.105, 0.6065, 0.9562], ["F", "8g", 0.1577, 0.2482, 0.025]], "relaxed_in": "r²SCAN", "starting_structure": "a guess, made by putting other elements into another crystal's structure, and relaxing or resizing it with learned potentials"}, "values": {"gap_slope_with_pressure_meV_per_GPa": -28.5, "gap_slope_with_log_volume_eV": 0.78, "least_direct_gap_slope_with_log_volume_eV": null, "hydrostatic_bulk_modulus_GPa": 27.4}, "ground_state": {"method": "r²SCAN", "program": "dft", "energy_above_hull_meV_per_atom": 0, "band_gap_eV": 2.31, "magnetic_order": "none"}, "notes_on_the_results": {"notes": ["With 2% less and more volume (steps of 0.02 in ln V), and the shape and atoms relaxed, the pressure changes by +0.59 and −0.51 GPa, which is a bulk modulus of 27.4 GPa. Each 1% of volume changes a by 0.27% and c by 0.47%.", "The r²SCAN gap changes by −16 meV when squeezed and by +15 meV when stretched, so dE/d ln V is 0.78 eV and dE/dP is −28.5 meV per GPa.", "The least direct gap changes by −24 meV when squeezed and by +15 meV when stretched. Those make no single slope. The squeezed side alone gives a dE/d ln V of 1.21 eV and the stretched side 0.74, and neither counts as a result.", "A slope of under 1 eV in the volume is within the method's error, so even its sign is unsure."]}, "run_times": {"this_property": ["r²SCAN relaxation in a fixed cell, 5 runs (22 atoms, 108 k-points): from 16 s (2 steps) to 23 s (4 steps) on 16 vCPUs (AMD EPYC), summing to 1.7 min.", "r²SCAN single point with band energies, 3 runs (22 atoms, 32 k-points, bands at 16 k-points): 21 to 25 s each on 4 vCPUs (AMD EPYC), summing to 68 s.", "Together these used 32 vCPU-minutes."]}}